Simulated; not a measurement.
{"formula": "PbTe", "space_group": "Fm-3m", "property": "Bader charges", "method": {"name": "r²SCAN+rVV10, with Bader's analysis of the density", "program": "our DFT code", "known_error": "In our tests on over 100 crystals, our DFT code's and VASP's mean charges of an element differed by 0.01 e in the median, and by about 0.3 e at most, in perchlorates, where our DFT code's match a calculation with all the electrons."}, "notes": ["A Bader charge is not an oxidation state: in a salt it's usually smaller, and in an alloy it also counts how the atoms share the space.", "Our own script averages the atoms' charges, and gives any maximum of the density on a bond between two like atoms of a non-metal or metalloid to those atoms.", "The values leave out spin–orbit coupling.", "The remaining notes are on the crystal's structure and ground state.", "The ground state's two gaps alone don't show whether spin–orbit coupling has inverted the bands.", "Without spin–orbit coupling, the gap in r²SCAN+rVV10 of a compound of Pb, Bi or Po can be far wider than the real one, as it is in PbTe and Bi₂Te₃.", "With spin–orbit coupling a gap in r²SCAN+rVV10 is usually too narrow, unless the bands are inverted, so it needn't be nearer the real one than the gap without."], "caution": "The crystal's structure or ground state is in some doubt; see the notes after the results.", "structure": {"cell": {"a": 6.49}, "sites": [["Pb", "4a", 0, 0, 0], ["Te", "4b", 0.5, 0.5, 0.5]], "relaxed_in": "r²SCAN+rVV10", "starting_structure": "a guess, made by putting other elements into a known structure and scaling its cell"}, "values": {"mean_charges_e": {"Pb": 0.77, "Te": -0.77}, "mean_basin_volumes_Å3": {"Pb": 27.7, "Te": 40.7}}, "ground_state": {"method": "r²SCAN+rVV10", "program": "our DFT code", "energy_above_hull_meV_per_atom": 0, "magnetic_order": "none"}, "notes_on_the_results": {"notes": ["The remaining notes are on the crystal's structure and ground state.", "The crystal's relaxation began in space group R3m with 2 atoms in the primitive cell, and ended within 0.03 Å of the higher symmetry of space group Fm-3m.", "The crystal's strongest bonds, judged by their lengths, formed layers before its relaxation, and now form a three-dimensional network."]}, "run_times": {"this_property": ["Our DFT code, r²SCAN+rVV10 single point with Bader charges (2 atoms, 8×8×8 k-mesh): 7 s on 4 vCPUs (Intel Xeon)."]}}